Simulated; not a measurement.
{"formula": "RbMgPuTe3", "space_group": "P2_1/m", "property": "magnetic ordering temperature, exchange couplings and magnons", "method": {"name": "r²SCAN+rVV10 fit to collinear orders' energies, with a classical Monte Carlo", "program": "The DFT code and UppASD 6.0.2", "known_error": "Our tests had too few crystals with such spins to give its error."}, "notes": ["These values belong to the calculated collinear order, which may well not be the real one, and another order would have others.", "The couplings are from the energies of collinear orders, with the relaxed crystal held. 12 runs were made, in cells of up to 24 atoms. The k-meshes have 24 to 48 points.", "The Curie–Weiss temperature is much rougher than an ordering temperature, and can have the wrong sign where couplings compete.", "With the same couplings, quantum spins S would have mean-field and Curie–Weiss temperatures (S + 1)/S times as large as these classical ones.", "The remaining notes are on the crystal's structure and ground state.", "A partly filled 5f shell has several states in r²SCAN, and a calculation can end in one that is up to 0.1 eV per atom above the lowest, with another gap and another ranking of the magnetic orders.", "The ground state's band edges weren't searched for again with spin–orbit coupling, so its gap with that may be too wide. The ground state's two gaps alone don't show whether spin–orbit coupling has inverted the bands.", "r²SCAN+rVV10 can choose the wrong magnetic order, or give one to a crystal that really has none."], "caution": "Some of these results are doubtful; see the notes after them.", "values": {"neel_temperature_K": null}, "structure": {"cell": {"a": 9.673, "b": 4.632, "c": 10.606, "beta": 106.94}, "sites": [["Rb", "2e", 0.2114, 0.25, 0.2415], ["Mg", "2e", 0.0871, 0.25, 0.6088], ["Pu", "2e", 0.6737, 0.25, 0.1371], ["Te", "2e", 0.1063, 0.25, 0.871], ["Te", "2e", 0.5329, 0.25, 0.834], ["Te", "2e", 0.7884, 0.25, 0.4632]], "relaxed_in": "r²SCAN+rVV10", "starting_structure": "a calculated one from the Alexandria database"}, "ground_state": {"method": "r²SCAN+rVV10", "program": "dft", "energy_above_hull_meV_per_atom": 24, "magnetic_order": "antiferromagnetic", "kind_of_order_is_decided_in_this_method": false}, "notes_on_the_results": {"notes": ["Because of the f moments of Pu, none of the figures below is given as a value.", "They are fitted to E = −Σ J e·e over pairs of unit vectors, so a positive J favours parallel spins. There are 4 couplings, out to 8.7 Å, which take in those of longer bonds. Of the couplings, 1 is too small to tell from none, and taken as none. The fit has no separate term for one bond within that reach, at 7.90 Å, so its coupling is either missing or taken in by others. The fit misses the energies by 0.09 meV per spin, where those energies span 6.9 meV per spin. So large a misfit could hide weak couplings that matter, so the results are rough. The spins are Pu 5.0 μB, by the orders' net moments. Spin–orbit coupling is left out, and the functional describes the f moments of Pu badly, so what follows may be far from the truth.", "The chief couplings in meV, each with the first atom's number of such neighbours and how their spins lie: Pu–Pu +3.34 (2 at 4.41 Å, parallel), −1.54 (2 at 4.63 Å, parallel), −0.09 (2 at 8.73 Å, opposed).", "All of one atom's couplings add up to: Pu +3.76 meV. In such a sum each counts as positive where it favours this order. In the model, parallel spins lie 0.17 meV per spin above this order, with the structure held.", "Cooled in UppASD, the model ends in a spiral or canted state, 0.61 meV per spin below this order. That gain is 24.5% of the cooled state's energy. In that state the Pu–Pu pairs at 4.41 Å that are parallel in this order have a mean cosine of +0.56, and the Pu–Pu pairs at 4.63 Å that are parallel in this order have a mean cosine of −0.38.", "In a classical Monte Carlo (UppASD) the cooled state orders at 2.2 K, against 19 K in mean field. That state isn't the collinear order that was calculated. In one direction its order has next to no stiffness, since its layers or chains are hardly coupled or since couplings cancel, and a lone layer or chain of such spins never quite orders. So the Monte Carlo's figure is only an estimate: the temperature at which the order spreads across the finite sample that was simulated, or across one of its layers. Whether and where the real crystal orders would depend on its anisotropy and on quantum fluctuations, which are left out. The Curie–Weiss temperature is +13 K for these classical spins.", "The remaining notes are on the crystal's structure and ground state.", "The ground state's moments on plutonium are the spins alone, without the orbital moments that spin–orbit coupling brings. The real moments on plutonium, and their order, may be quite different, or they may vanish.", "The magnetic order is undecided, since the lowest states are too close to rank with confidence.", "The gap depends on the order: in r²SCAN+rVV10 and on the same k-points, another state, with a net moment of 5.0 μB per formula unit, has a gap that is 0.06 eV narrower.", "In r²SCAN+rVV10, a gap as narrow as this crystal's is often half the real one, or less."]}, "run_times": {"this_property": ["r²SCAN+rVV10 single point, 12 runs (spin-polarised): from 41 s to 5.0 min (both of those: 24 atoms, 24 k-points) on 16 vCPUs, summing to 28 min.", "UppASD, classical Heisenberg Monte Carlo temperature scan with the model's ground state (4 spins and 12 couplings per cell, supercells of some thousands of spins): 32 s on 16 vCPUs (Intel Xeon).", "Together these used 7.5 vCPU-hours."]}}